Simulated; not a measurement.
{"material": "Ni₅Ga₃ on InAs(110)", "family": "metallic compounds on III–V and II–VI semiconductors", "design": {"semiconductor": "InAs", "face": "(110)", "contact": "Ni5Ga3"}, "name": "Ni₅Ga₃ on InAs(110)", "semiconductor": "InAs", "semiconductor_face": "(110)", "contact": "Ni5Ga3", "contact_structure": "relaxed from COD 1523251", "contact_space_group": "Cmmm", "spin": "none, so any magnetic order is left out", "terminating_element": null, "segregated_element": null, "method": "Periodic cells of alternating semiconductor and contact, each with two interfaces and its own orientation of the contact, which takes the strain. The learned potential PET-MAD chose each cell's endings and arrangement. Our DFT code then relaxed all but the semiconductor's middle in r²SCAN (PAW, 480 eV). A barrier joins r²SCAN's Fermi level to the bulk's HSE06 band edges through the electrostatic potential in that middle, with spin–orbit coupling in the valence edge. It and the interface energy are means of the cell's two interfaces. The interface energy is against the bulk semiconductor and the strained contact, whose strain energy is the learned potential's, at the chemical potentials given, which are in the middle of any range that is left free, and against the pure element for any added atoms. That with no reservoir has each cell at the potentials that favour it least, of those that the two crystals allow. A relaxation has settled once its forces are under 0.12 eV/Å and the next step promises under 0.03 eV, or once they are under 0.35 eV/Å and two steps have gained under 0.03 eV.", "check_against_measurements": {"summary": "This method failed its comparison with measurements on such contacts. Against 47 published barriers of cleanly laid contacts on III–V crystals, nearly all pure metals and two on an antimony-covered face, it was 0.30 eV off (root mean square), and 0.19 eV too low on average. The difference between two contacts on one crystal was 0.22 eV off, which is worse than the 0.17 eV of predicting none, though the difference between two semiconductors under one metal did beat that. These compounds, the ordered alloys and interface energies are unchecked. So these values are this method's, and aren't known to be a real contact's.", "properties": {}}, "notes": ["arsenic's chemical potential is against its layers as r²SCAN relaxed them, which lie much further apart than in grey arsenic", "every interface is clean and at 0 K; the search lets the outer 3 to 4 Å of each crystal mix, which for a reactive metal can take up most or all of the contact, as that may be only 11 Å thick", "the search is short and can miss the lowest arrangement, and the barriers have no image lowering or band bending", "the k-mesh is shifted to leave out the zone's centre, so states at a band's very edge aren't sampled; a negative barrier means that the Fermi level lies in the band, and its size is rough", "VASP supplied the band edges' small steps from the k-mesh to the true extrema, and the spin–orbit shift"], "caution": "Some of these results are doubtful; see the notes after them.", "electron_barrier_eV": -0.52, "hole_barrier_eV": 0.77, "hse06_band_gap_eV": 0.25, "interface_energy_J_per_m2": 1.03, "interface_energy_with_no_reservoir_J_per_m2": 1.19, "values_are": "means over the cells", "cells_without_a_result": 0, "barrier_standard_error_eV": 0.08, "barrier_standard_error_is": "from these cells' scatter", "chemical_potentials_against_the_elements_eV": {"In": -0.39, "As": -0.39, "Ni": -0.29, "Ga": -0.48}, "cells": [{"contact_face": "(130)", "contact_strains_percent": [1.1, -1.1], "area_angstrom2": 79.1, "formula": "As42Ga30In42Ni53", "electron_barrier_eV": -0.43, "hole_barrier_eV": 0.68, "interface_energy_J_per_m2": 1.03, "rough_electron_barriers_at_the_semiconductors_upper_and_lower_faces_from_the_field_in_its_middle_eV": [-0.38, -0.49], "k_mesh": [4, 4, 1], "largest_force_eV_per_angstrom": 0.036, "relaxation_settled": true, "thickest_mixed_layer_angstrom": 0.0, "contact_atoms": 83, "contact_atoms_over_3.6_angstrom_from_the_semiconductors": 52, "structure_from_the_learned_potential": {"lattice_angstrom": [[4.319, 6.108, 0.0], [-8.638, 6.108, 0.0], [3.024, -0.748, 42.578]], "species": ["Ga", "Ga", "Ni", "Ni", "Ni", "Ni", "Ni", "Ni", "Ni", "Ni", "Ga", "Ga", "Ni", "Ga", "Ni", "Ga", "Ga", "Ga", "Ni", "Ni", "Ni", "Ni", "Ni", "As", "In", "As", "In", "As", "In", "As", "In", "In", "As", "In", "As", "As", "As", "In", "In", "In", "As", "As", "In", "As", "In", "In", "As", "In", "As", "In", "As", "In", "As", "In", "As", "In", "As", "In", "As", "In", "As", "In", "As", "In", "As", "In", "As", "In", "As", "In", "As", "In", "As", "In", "As", "In", "As", "In", "As", "In", "As", "In", "As", "In", "As", "In", "As", "As", "In", "In", "As", "As", "In", "In", "As", "In", "As", "As", "As", "In", "In", "In", "As", "In", "As", "As", "In", "Ni", "Ni", "Ni", "Ni", "Ni", "Ga", "Ga", "Ga", "Ni", "Ni", "Ga", "Ni", "Ga", "Ga", "Ni", "Ni", "Ni", "Ni", "Ni", "Ni", "Ni", "Ni", "Ga", "Ga", "Ga", "Ga", "Ni", "Ni", "Ga", "Ga", "Ni", "Ni", "Ni", "Ni", "Ni", "Ni", "Ni", "Ni", "Ga", "Ga", "Ga", "Ga", "Ni", "Ni", "Ga", "Ga", "Ni", "Ni", "Ni", "Ni", "Ni", "Ni", "Ni", "Ni", "Ga", "Ga", "Ga", "Ga", "Ni", "Ni"], "cartesian_positions_angstrom": [[-3.456, 3.937, -18.551], [-1.279, 7.008, -18.541], [-7.595, 6.858, -18.424], [-5.402, 9.94, -18.411], [0.767, 3.263, -17.804], [-3.58, 6.341, -17.786], [-1.42, 9.374, -17.717], [2.885, 6.361, -17.682], [0.43, 5.728, -17.115], [-1.704, 2.769, -17.079], [-5.869, 5.684, -16.949], [-3.659, 8.694, -16.846], [-6.109, 8.126, -16.702], [-1.842, 5.071, -16.572], [-3.973, 11.24, -16.556], [0.539, 7.977, -16.512], [2.354, 4.472, -16.216], [0.162, 1.416, -16.206], [-3.954, 4.173, -16.118], [-1.7, 7.358, -16.095], [0.125, 3.75, -15.526], [-4.26, 6.688, -15.454], [-2.035, 10.09, -15.328], [-0.212, 5.907, -14.693], [-2.114, 3.148, -14.319], [-4.077, 10.701, -14.278], [-5.908, 8.432, -14.22], [-4.603, 4.877, -14.027], [-2.734, 8.129, -13.895], [-2.105, 1.651, -12.078], [0.031, 0.027, -12.075], [0.058, 6.244, -11.925], [-6.454, 7.63, -11.8], [-4.443, 5.937, -11.567], [-2.247, 7.424, -11.5], [0.04, 4.614, -9.823], [-4.335, 10.783, -9.814], [-2.076, 3.018, -9.776], [2.19, 3.117, -9.692], [-2.27, 9.186, -9.558], [-4.326, 4.387, -9.529], [-2.139, 1.53, -7.592], [0.018, 6.101, -7.58], [-6.475, 7.648, -7.579], [4.323, 6.114, -7.561], [-4.336, 6.107, -7.511], [-2.175, 7.586, -7.5], [-2.16, 9.162, -5.399], [-4.319, 4.581, -5.399], [-6.478, 9.162, -5.399], [-4.319, 10.689, -5.399], [-2.16, 3.054, -5.399], [0.0, 4.581, -5.399], [-4.319, 6.108, -3.239], [-2.16, 7.635, -3.239], [-8.638, 6.108, -3.239], [-6.478, 7.635, -3.239], [0.0, 6.108, -3.239], [-2.16, 1.527, -3.239], [-2.16, 9.162, -1.08], [-4.319, 4.581, -1.08], [-6.478, 9.162, -1.08], [-4.319, 10.689, -1.08], [-2.16, 3.054, -1.08], [0.0, 4.581, -1.08], [-4.319, 6.108, 1.08], [-2.16, 7.635, 1.08], [-8.638, 6.108, 1.08], [-6.478, 7.635, 1.08], [0.0, 6.108, 1.08], [-2.16, 1.527, 1.08], [-2.16, 9.162, 3.239], [-4.319, 4.581, 3.239], [-6.478, 9.162, 3.239], [-4.319, 10.689, 3.239], [-2.16, 3.054, 3.239], [0.0, 4.581, 3.239], [-4.319, 6.108, 5.399], [-2.16, 7.635, 5.399], [-8.638, 6.108, 5.399], [-6.478, 7.635, 5.399], [0.0, 6.108, 5.399], [-2.16, 1.527, 5.399], [-2.151, 9.208, 7.509], [-4.292, 4.577, 7.536], [2.13, 3.059, 7.538], [-0.011, 4.579, 7.568], [-4.344, 10.683, 7.586], [-2.15, 3.022, 7.585], [-4.319, 6.237, 9.567], [-2.1, 7.64, 9.64], [-6.543, 7.612, 9.684], [0.023, 6.094, 9.722], [4.279, 6.081, 9.76], [2.153, 7.64, 9.815], [-2.035, 9.254, 11.682], [-4.279, 4.773, 11.715], [-4.354, 10.473, 11.848], [0.005, 4.558, 11.894], [-6.573, 9.001, 11.911], [-2.212, 3.139, 11.93], [-4.334, 5.947, 14.047], [-1.467, 8.415, 14.198], [-0.099, 5.752, 14.212], [-6.588, 7.652, 14.217], [1.395, 8.147, 14.301], [-4.279, 10.668, 14.458], [-4.248, 3.526, 15.526], [-2.163, 6.69, 15.536], [0.354, 0.68, 15.624], [2.317, 3.398, 15.634], [-2.332, 9.17, 16.224], [2.296, 5.861, 16.26], [0.032, 2.934, 16.304], [-4.465, 8.269, 16.503], [-4.31, 5.906, 16.533], [-2.267, 2.156, 16.55], [-6.59, 5.368, 16.592], [-0.088, 5.311, 16.713], [-2.403, 4.588, 16.793], [-0.423, 7.748, 17.035], [-4.475, 10.65, 17.146], [-6.651, 7.656, 17.315], [-0.526, 0.992, 17.852], [1.646, 4.049, 17.875], [-4.865, 3.986, 17.911], [-2.658, 7.103, 17.918], [1.339, 6.543, 18.477], [-0.842, 3.491, 18.5], [-2.818, 9.475, 18.65], [-4.984, 6.433, 18.735], [-3.037, 2.759, 18.944], [-0.888, 5.816, 18.997], [-7.38, 5.827, 19.023], [-5.199, 8.894, 19.022], [1.022, 2.184, 19.409], [3.207, 5.228, 19.356], [-3.103, 5.083, 19.516], [-0.939, 8.152, 19.562], [-1.26, 1.496, 20.177], [0.91, 4.56, 20.178], [-5.581, 4.549, 20.2], [-3.402, 7.612, 20.195], [-5.892, 7.069, 20.866], [-3.717, 10.115, 20.831], [-1.37, 3.866, 20.953], [0.793, 6.927, 20.949], [-8.1, 6.332, 21.34], [-5.934, 9.4, 21.338], [-3.763, 3.274, 21.325], [-1.605, 6.328, 21.327], [-4.013, 5.734, 21.7], [-1.851, 8.804, 21.727], [0.489, 2.552, 21.861], [2.645, 5.618, 21.853], [-6.305, 5.074, 22.526], [-4.138, 8.119, 22.493], [-1.981, 2.009, 22.512], [0.186, 5.061, 22.495], [-2.279, 4.513, 23.123], [-0.117, 7.568, 23.122], [-6.436, 7.45, 23.316], [-4.253, 10.501, 23.298], [-4.479, 3.775, 23.686], [-2.335, 6.85, 23.636], [-0.176, 0.727, 23.671], [1.978, 3.799, 23.652]]}, "structure_relaxed_in_r2scan": {"lattice_angstrom": [[4.319, 6.108, 0.0], [-8.638, 6.108, 0.0], [3.029, -0.734, 42.603]], "species": ["Ga", "Ga", "Ni", "Ni", "Ni", "Ni", "Ni", "Ni", "Ni", "Ni", "Ga", "Ga", "Ni", "Ga", "Ni", "Ga", "Ga", "Ga", "Ni", "Ni", "Ni", "Ni", "Ni", "As", "In", "As", "In", "As", "In", "As", "In", "In", "As", "In", "As", "As", "As", "In", "In", "In", "As", "As", "In", "As", "In", "In", "As", "In", "As", "In", "As", "In", "As", "In", "As", "In", "As", "In", "As", "In", "As", "In", "As", "In", "As", "In", "As", "In", "As", "In", "As", "In", "As", "In", "As", "In", "As", "In", "As", "In", "As", "In", "As", "In", "As", "In", "As", "As", "In", "In", "As", "As", "In", "In", "As", "In", "As", "As", "As", "In", "In", "In", "As", "In", "As", "As", "In", "Ni", "Ni", "Ni", "Ni", "Ni", "Ga", "Ga", "Ga", "Ni", "Ni", "Ga", "Ni", "Ga", "Ga", "Ni", "Ni", "Ni", "Ni", "Ni", "Ni", "Ni", "Ni", "Ga", "Ga", "Ga", "Ga", "Ni", "Ni", "Ga", "Ga", "Ni", "Ni", "Ni", "Ni", "Ni", "Ni", "Ni", "Ni", "Ga", "Ga", "Ga", "Ga", "Ni", "Ni", "Ga", "Ga", "Ni", "Ni", "Ni", "Ni", "Ni", "Ni", "Ni", "Ni", "Ga", "Ga", "Ga", "Ga", "Ni", "Ni"], "cartesian_positions_angstrom": [[-3.48, 3.931, -18.562], [-1.31, 7.017, -18.548], [-7.594, 6.862, -18.45], [-5.418, 9.924, -18.441], [0.742, 3.27, -17.81], [-3.606, 6.328, -17.798], [-1.441, 9.376, -17.719], [2.878, 6.351, -17.696], [0.409, 5.74, -17.121], [-1.706, 2.76, -17.108], [-5.887, 5.697, -16.93], [-3.661, 8.68, -16.862], [-6.122, 8.14, -16.723], [-1.855, 5.065, -16.618], [-3.98, 11.238, -16.576], [0.546, 7.984, -16.516], [2.33, 4.467, -16.244], [0.159, 1.426, -16.234], [-3.973, 4.176, -16.143], [-1.681, 7.339, -16.091], [0.068, 3.789, -15.54], [-4.238, 6.699, -15.469], [-2.037, 10.078, -15.33], [-0.23, 5.932, -14.682], [-2.165, 3.23, -14.328], [-4.055, 10.706, -14.295], [-5.847, 8.418, -14.237], [-4.633, 4.914, -14.041], [-2.692, 8.093, -13.891], [-2.068, 1.673, -12.081], [0.058, 0.025, -12.097], [0.084, 6.286, -11.936], [-6.436, 7.636, -11.795], [-4.446, 5.911, -11.58], [-2.248, 7.396, -11.472], [0.049, 4.623, -9.823], [-4.33, 10.786, -9.811], [-2.065, 3.018, -9.783], [2.192, 3.107, -9.699], [-2.266, 9.181, -9.572], [-4.322, 4.386, -9.512], [-2.134, 1.535, -7.582], [0.02, 6.099, -7.597], [-6.473, 7.65, -7.565], [4.327, 6.105, -7.574], [-4.332, 6.106, -7.52], [-2.17, 7.593, -7.492], [-2.16, 9.162, -5.399], [-4.319, 4.581, -5.399], [-6.478, 9.162, -5.399], [-4.319, 10.689, -5.399], [-2.16, 3.054, -5.399], [0.0, 4.581, -5.399], [-4.319, 6.108, -3.239], [-2.16, 7.635, -3.239], [-8.638, 6.108, -3.239], [-6.478, 7.635, -3.239], [0.0, 6.108, -3.239], [-2.16, 1.527, -3.239], [-2.16, 9.162, -1.08], [-4.319, 4.581, -1.08], [-6.478, 9.162, -1.08], [-4.319, 10.689, -1.08], [-2.16, 3.054, -1.08], [0.0, 4.581, -1.08], [-4.319, 6.108, 1.08], [-2.16, 7.635, 1.08], [-8.638, 6.108, 1.08], [-6.478, 7.635, 1.08], [0.0, 6.108, 1.08], [-2.16, 1.527, 1.08], [-2.16, 9.162, 3.239], [-4.319, 4.581, 3.239], [-6.478, 9.162, 3.239], [-4.319, 10.689, 3.239], [-2.16, 3.054, 3.239], [0.0, 4.581, 3.239], [-4.319, 6.108, 5.399], [-2.16, 7.635, 5.399], [-8.638, 6.108, 5.399], [-6.478, 7.635, 5.399], [0.0, 6.108, 5.399], [-2.16, 1.527, 5.399], [-2.148, 9.203, 7.523], [-4.289, 4.58, 7.521], [2.134, 3.06, 7.546], [-0.009, 4.585, 7.557], [-4.338, 10.69, 7.576], [-2.146, 3.019, 7.599], [-4.31, 6.223, 9.574], [-2.095, 7.639, 9.632], [-6.534, 7.614, 9.67], [0.031, 6.09, 9.728], [4.287, 6.076, 9.774], [2.162, 7.647, 9.812], [-2.042, 9.253, 11.69], [-4.268, 4.743, 11.69], [-4.353, 10.493, 11.851], [0.016, 4.572, 11.892], [-6.565, 9.004, 11.914], [-2.187, 3.132, 11.959], [-4.304, 5.944, 14.033], [-1.511, 8.429, 14.182], [-0.086, 5.812, 14.207], [-6.574, 7.62, 14.189], [1.433, 8.139, 14.303], [-4.241, 10.609, 14.492], [-4.254, 3.507, 15.505], [-2.182, 6.69, 15.525], [0.38, 0.671, 15.62], [2.329, 3.358, 15.642], [-2.354, 9.199, 16.228], [2.303, 5.844, 16.274], [0.038, 2.929, 16.316], [-4.467, 8.26, 16.521], [-4.317, 5.895, 16.531], [-2.274, 2.157, 16.569], [-6.599, 5.384, 16.62], [-0.081, 5.309, 16.706], [-2.395, 4.586, 16.784], [-0.424, 7.738, 17.01], [-4.485, 10.647, 17.189], [-6.657, 7.66, 17.351], [-0.525, 1.001, 17.854], [1.633, 4.043, 17.892], [-4.853, 3.97, 17.91], [-2.652, 7.102, 17.917], [1.336, 6.539, 18.488], [-0.842, 3.493, 18.511], [-2.809, 9.469, 18.649], [-4.971, 6.423, 18.738], [-3.036, 2.758, 18.932], [-0.892, 5.814, 18.981], [-7.38, 5.821, 19.044], [-5.193, 8.896, 19.034], [1.008, 2.19, 19.418], [3.195, 5.237, 19.354], [-3.102, 5.083, 19.526], [-0.932, 8.143, 19.568], [-1.268, 1.495, 20.188], [0.902, 4.57, 20.196], [-5.579, 4.548, 20.199], [-3.406, 7.615, 20.196], [-5.899, 7.074, 20.868], [-3.719, 10.12, 20.837], [-1.371, 3.863, 20.97], [0.795, 6.93, 20.962], [-8.108, 6.336, 21.352], [-5.934, 9.404, 21.342], [-3.762, 3.279, 21.329], [-1.607, 6.326, 21.328], [-4.019, 5.738, 21.695], [-1.857, 8.808, 21.72], [0.49, 2.552, 21.875], [2.643, 5.617, 21.873], [-6.301, 5.077, 22.526], [-4.14, 8.117, 22.506], [-1.988, 2.013, 22.524], [0.174, 5.07, 22.509], [-2.3, 4.518, 23.13], [-0.126, 7.587, 23.119], [-6.44, 7.446, 23.338], [-4.249, 10.512, 23.325], [-4.49, 3.784, 23.718], [-2.326, 6.851, 23.654], [-0.189, 0.737, 23.678], [1.971, 3.806, 23.648]]}}, {"contact_face": "(100)", "contact_strains_percent": [0.5, -4.6], "area_angstrom2": 79.1, "formula": "As42Ga36In42Ni72", "electron_barrier_eV": -0.59, "hole_barrier_eV": 0.84, "interface_energy_J_per_m2": 1.05, "k_mesh": [4, 4, 1], "largest_force_eV_per_angstrom": 0.027, "relaxation_settled": true, "thickest_mixed_layer_angstrom": 0.0, "contact_atoms": 108, "contact_atoms_over_3.6_angstrom_from_the_semiconductors": 74, "structure_from_the_learned_potential": {"lattice_angstrom": [[4.319, 6.108, 0.0], [-8.638, 6.108, 0.0], [4.3, 0.003, 45.665]], "species": ["Ni", "Ni", "Ni", "Ga", "Ga", "Ga", "Ga", "Ga", "Ga", "Ga", "Ga", "Ga", "Ni", "Ni", "Ni", "Ni", "Ni", "Ni", "Ni", "Ni", "Ni", "Ni", "Ni", "Ni", "As", "As", "As", "In", "In", "In", "In", "In", "In", "As", "As", "As", "As", "As", "As", "In", "In", "In", "In", "As", "In", "In", "As", "As", "In", "As", "In", "As", "In", "As", "In", "As", "In", "As", "In", "As", "In", "As", "In", "As", "In", "As", "In", "As", "In", "As", "In", "As", "In", "As", "In", "As", "In", "As", "In", "As", "In", "As", "In", "As", "As", "As", "In", "In", "As", "In", "In", "In", "In", "As", "As", "As", "As", "As", "As", "In", "In", "In", "In", "In", "In", "As", "As", "As", "Ni", "Ni", "Ni", "Ni", "Ni", "Ni", "Ni", "Ni", "Ni", "Ni", "Ni", "Ni", "Ga", "Ga", "Ga", "Ga", "Ga", "Ga", "Ga", "Ga", "Ga", "Ni", "Ni", "Ni", "Ni", "Ni", "Ni", "Ni", "Ni", "Ni", "Ni", "Ni", "Ni", "Ni", "Ni", "Ni", "Ga", "Ga", "Ga", "Ga", "Ga", "Ga", "Ga", "Ga", "Ga", "Ni", "Ni", "Ni", "Ni", "Ni", "Ni", "Ni", "Ni", "Ni", "Ni", "Ni", "Ni", "Ni", "Ni", "Ni", "Ga", "Ga", "Ga", "Ga", "Ga", "Ga", "Ga", "Ga", "Ga", "Ni", "Ni", "Ni", "Ni", "Ni", "Ni", "Ni", "Ni", "Ni", "Ni", "Ni", "Ni", "Ni", "Ni", "Ni"], "cartesian_positions_angstrom": [[-0.75, 4.459, -17.717], [-3.655, 6.442, -17.706], [-6.536, 8.524, -17.695], [-4.351, 11.552, -17.718], [-1.504, 9.512, -17.712], [1.406, 7.516, -17.694], [-4.125, 8.874, -17.673], [-6.066, 6.1, -17.66], [-1.224, 6.828, -17.659], [-0.289, 2.05, -17.656], [1.657, 4.815, -17.655], [-3.183, 4.086, -17.651], [-0.054, 8.52, -16.1], [2.844, 6.494, -16.086], [-2.902, 10.514, -16.025], [-2.611, 7.962, -16.012], [-1.785, 2.987, -15.992], [-7.605, 6.976, -15.977], [-5.441, 10.044, -15.956], [0.337, 6.001, -15.944], [-5.137, 7.511, -15.937], [-4.773, 4.893, -15.929], [0.698, 3.448, -15.89], [-2.173, 5.451, -15.853], [-3.748, 6.424, -14.553], [-4.359, 11.56, -14.539], [-0.648, 4.519, -14.394], [1.473, 7.705, -14.21], [-1.539, 9.303, -14.106], [-6.532, 8.578, -14.091], [-0.192, 5.841, -11.919], [-4.326, 12.116, -11.878], [-4.168, 6.394, -11.855], [-1.949, 7.857, -11.853], [2.043, 7.337, -11.728], [-6.512, 7.598, -11.713], [-4.235, 4.686, -9.808], [-4.29, 10.636, -9.714], [-0.085, 4.458, -9.702], [-2.244, 2.97, -9.693], [-2.05, 9.253, -9.646], [2.15, 3.077, -9.609], [-0.029, 6.07, -7.562], [-2.126, 7.659, -7.564], [-4.322, 12.209, -7.554], [-4.277, 6.124, -7.55], [2.128, 7.584, -7.546], [-6.468, 7.602, -7.53], [-2.16, 9.162, -5.399], [-4.319, 4.581, -5.399], [-6.478, 9.162, -5.399], [-4.319, 10.689, -5.399], [-2.16, 3.054, -5.399], [0.0, 4.581, -5.399], [-4.319, 6.108, -3.239], [-2.16, 7.635, -3.239], [-8.638, 6.108, -3.239], [-6.478, 7.635, -3.239], [0.0, 6.108, -3.239], [-2.16, 1.527, -3.239], [-2.16, 9.162, -1.08], [-4.319, 4.581, -1.08], [-6.478, 9.162, -1.08], [-4.319, 10.689, -1.08], [-2.16, 3.054, -1.08], [0.0, 4.581, -1.08], [-4.319, 6.108, 1.08], [-2.16, 7.635, 1.08], [-8.638, 6.108, 1.08], [-6.478, 7.635, 1.08], [0.0, 6.108, 1.08], [-2.16, 1.527, 1.08], [-2.16, 9.162, 3.239], [-4.319, 4.581, 3.239], [-6.478, 9.162, 3.239], [-4.319, 10.689, 3.239], [-2.16, 3.054, 3.239], [0.0, 4.581, 3.239], [-4.319, 6.108, 5.399], [-2.16, 7.635, 5.399], [-8.638, 6.108, 5.399], [-6.478, 7.635, 5.399], [0.0, 6.108, 5.399], [-2.16, 1.527, 5.399], [-4.316, 4.55, 7.532], [-4.358, 10.64, 7.548], [-2.125, 3.072, 7.549], [-2.171, 9.157, 7.553], [0.026, 4.608, 7.565], [2.123, 3.018, 7.561], [-4.342, 6.138, 9.608], [0.096, 6.206, 9.645], [4.219, 6.029, 9.694], [-6.578, 7.517, 9.703], [-2.145, 7.587, 9.714], [-2.089, 1.638, 9.807], [-4.37, 4.546, 11.709], [-4.455, 10.392, 11.727], [0.197, 4.81, 11.854], [-2.023, 3.348, 11.852], [-2.184, 9.067, 11.878], [1.947, 2.79, 11.92], [-4.393, 5.532, 14.084], [0.6, 6.256, 14.103], [-5.025, 10.773, 14.206], [-7.146, 7.582, 14.392], [-2.222, 8.512, 14.536], [-1.613, 3.374, 14.548], [-0.036, 2.405, 15.848], [-5.802, 6.508, 15.884], [1.685, 7.954, 15.928], [-2.999, 4.464, 15.931], [-6.162, 9.061, 15.941], [-3.303, 6.996, 15.951], [-5.466, 3.929, 15.972], [-8.285, 6.05, 15.99], [-0.474, 4.914, 16.008], [-0.766, 7.467, 16.021], [-3.656, 9.556, 16.082], [2.083, 5.471, 16.097], [-1.045, 1.039, 17.649], [-4.842, 7.876, 17.65], [-6.789, 5.111, 17.652], [0.914, 3.781, 17.655], [-3.928, 3.053, 17.657], [-1.987, 5.827, 17.668], [-5.093, 10.576, 17.692], [0.634, 6.465, 17.708], [-2.213, 8.505, 17.715], [-4.398, 5.478, 17.692], [-1.517, 3.395, 17.704], [-7.25, 7.52, 17.716], [-3.662, 9.538, 19.273], [2.096, 5.462, 19.281], [-0.787, 7.494, 19.293], [-8.341, 5.978, 19.391], [-2.591, 1.893, 19.4], [-5.465, 3.936, 19.389], [-6.179, 9.031, 19.397], [-0.434, 4.943, 19.385], [-3.309, 6.991, 19.398], [-5.824, 6.487, 19.517], [-0.068, 2.407, 19.513], [-2.95, 4.437, 19.507], [-2.699, 10.901, 21.113], [3.06, 6.827, 21.116], [0.178, 8.864, 21.117], [-4.629, 8.173, 21.115], [1.127, 4.097, 21.113], [-1.753, 6.129, 21.116], [-7.264, 7.502, 21.112], [-1.507, 3.426, 21.112], [-4.384, 5.462, 21.107], [-5.102, 10.554, 21.115], [0.651, 6.475, 21.116], [-2.227, 8.518, 21.119], [-5.824, 6.48, 22.699], [-0.066, 2.406, 22.703], [-2.947, 4.442, 22.702], [-6.184, 9.025, 22.829], [-0.427, 4.95, 22.832], [-3.306, 6.989, 22.83], [-8.343, 5.971, 22.832], [-2.587, 1.896, 22.828], [-5.466, 3.935, 22.831], [-3.664, 9.534, 22.962], [2.093, 5.461, 22.959], [-0.787, 7.496, 22.96], [-4.858, 7.846, 24.549], [0.901, 3.772, 24.546], [-1.98, 5.809, 24.544], [-6.788, 5.118, 24.547], [-1.032, 1.042, 24.548], [-3.912, 3.074, 24.546], [-5.104, 10.555, 24.551], [0.654, 6.478, 24.551], [-2.224, 8.514, 24.555], [-7.261, 7.499, 24.548], [-1.507, 3.42, 24.546], [-4.386, 5.463, 24.544], [-3.663, 9.539, 26.144], [2.093, 5.458, 26.149], [-0.789, 7.489, 26.154], [-8.338, 5.975, 26.264], [-2.592, 1.887, 26.276], [-5.467, 3.935, 26.262], [-6.18, 9.03, 26.27], [-0.429, 4.944, 26.26], [-3.305, 6.987, 26.271], [-5.82, 6.482, 26.389], [-0.062, 2.406, 26.379], [-2.944, 4.438, 26.367]]}, "structure_relaxed_in_r2scan": {"lattice_angstrom": [[4.319, 6.108, 0.0], [-8.638, 6.108, 0.0], [4.296, 0.003, 45.7]], "species": ["Ni", "Ni", "Ni", "Ga", "Ga", "Ga", "Ga", "Ga", "Ga", "Ga", "Ga", "Ga", "Ni", "Ni", "Ni", "Ni", "Ni", "Ni", "Ni", "Ni", "Ni", "Ni", "Ni", "Ni", "As", "As", "As", "In", "In", "In", "In", "In", "In", "As", "As", "As", "As", "As", "As", "In", "In", "In", "In", "As", "In", "In", "As", "As", "In", "As", "In", "As", "In", "As", "In", "As", "In", "As", "In", "As", "In", "As", "In", "As", "In", "As", "In", "As", "In", "As", "In", "As", "In", "As", "In", "As", "In", "As", "In", "As", "In", "As", "In", "As", "As", "As", "In", "In", "As", "In", "In", "In", "In", "As", "As", "As", "As", "As", "As", "In", "In", "In", "In", "In", "In", "As", "As", "As", "Ni", "Ni", "Ni", "Ni", "Ni", "Ni", "Ni", "Ni", "Ni", "Ni", "Ni", "Ni", "Ga", "Ga", "Ga", "Ga", "Ga", "Ga", "Ga", "Ga", "Ga", "Ni", "Ni", "Ni", "Ni", "Ni", "Ni", "Ni", "Ni", "Ni", "Ni", "Ni", "Ni", "Ni", "Ni", "Ni", "Ga", "Ga", "Ga", "Ga", "Ga", "Ga", "Ga", "Ga", "Ga", "Ni", "Ni", "Ni", "Ni", "Ni", "Ni", "Ni", "Ni", "Ni", "Ni", "Ni", "Ni", "Ni", "Ni", "Ni", "Ga", "Ga", "Ga", "Ga", "Ga", "Ga", "Ga", "Ga", "Ga", "Ni", "Ni", "Ni", "Ni", "Ni", "Ni", "Ni", "Ni", "Ni", "Ni", "Ni", "Ni", "Ni", "Ni", "Ni"], "cartesian_positions_angstrom": [[-0.746, 4.47, -17.737], [-3.654, 6.438, -17.73], [-6.53, 8.529, -17.719], [-4.347, 11.55, -17.727], [-1.508, 9.519, -17.718], [1.412, 7.512, -17.701], [-4.123, 8.867, -17.67], [-6.06, 6.109, -17.663], [-1.226, 6.833, -17.645], [-0.282, 2.063, -17.656], [1.658, 4.808, -17.653], [-3.172, 4.09, -17.644], [-0.049, 8.524, -16.114], [2.847, 6.496, -16.09], [-2.899, 10.51, -16.017], [-2.617, 7.955, -16.007], [-1.768, 3.005, -15.99], [-7.597, 6.986, -15.973], [-5.439, 10.04, -15.938], [0.347, 5.993, -15.937], [-5.143, 7.518, -15.941], [-4.769, 4.902, -15.931], [0.706, 3.443, -15.888], [-2.166, 5.458, -15.853], [-3.753, 6.431, -14.56], [-4.348, 11.563, -14.563], [-0.642, 4.507, -14.394], [1.479, 7.725, -14.227], [-1.52, 9.31, -14.126], [-6.537, 8.56, -14.093], [-0.216, 5.837, -11.949], [-4.342, 12.129, -11.913], [-4.169, 6.401, -11.884], [-1.962, 7.88, -11.863], [2.015, 7.329, -11.724], [-6.52, 7.598, -11.701], [-4.24, 4.695, -9.799], [-4.295, 10.647, -9.72], [-0.091, 4.47, -9.691], [-2.251, 2.965, -9.716], [-2.053, 9.248, -9.654], [2.144, 3.084, -9.624], [-0.03, 6.07, -7.578], [-2.129, 7.663, -7.549], [-4.326, 12.207, -7.577], [-4.28, 6.121, -7.568], [2.127, 7.593, -7.539], [-6.471, 7.611, -7.525], [-2.16, 9.162, -5.399], [-4.319, 4.581, -5.399], [-6.478, 9.162, -5.399], [-4.319, 10.689, -5.399], [-2.16, 3.054, -5.399], [0.0, 4.581, -5.399], [-4.319, 6.108, -3.239], [-2.16, 7.635, -3.239], [-8.638, 6.108, -3.239], [-6.478, 7.635, -3.239], [0.0, 6.108, -3.239], [-2.16, 1.527, -3.239], [-2.16, 9.162, -1.08], [-4.319, 4.581, -1.08], [-6.478, 9.162, -1.08], [-4.319, 10.689, -1.08], [-2.16, 3.054, -1.08], [0.0, 4.581, -1.08], [-4.319, 6.108, 1.08], [-2.16, 7.635, 1.08], [-8.638, 6.108, 1.08], [-6.478, 7.635, 1.08], [0.0, 6.108, 1.08], [-2.16, 1.527, 1.08], [-2.16, 9.162, 3.239], [-4.319, 4.581, 3.239], [-6.478, 9.162, 3.239], [-4.319, 10.689, 3.239], [-2.16, 3.054, 3.239], [0.0, 4.581, 3.239], [-4.319, 6.108, 5.399], [-2.16, 7.635, 5.399], [-8.638, 6.108, 5.399], [-6.478, 7.635, 5.399], [0.0, 6.108, 5.399], [-2.16, 1.527, 5.399], [-4.318, 4.557, 7.522], [-4.358, 10.648, 7.537], [-2.126, 3.069, 7.564], [-2.174, 9.155, 7.574], [0.024, 4.61, 7.547], [2.123, 3.017, 7.575], [-4.347, 6.14, 9.619], [0.096, 6.198, 9.649], [4.216, 6.022, 9.711], [-6.582, 7.525, 9.686], [-2.147, 7.593, 9.714], [-2.092, 1.642, 9.794], [-4.377, 4.545, 11.692], [-4.48, 10.383, 11.714], [0.182, 4.828, 11.855], [-2.026, 3.351, 11.874], [-2.199, 9.077, 11.905], [1.926, 2.785, 11.942], [-4.398, 5.511, 14.08], [0.619, 6.262, 14.114], [-5.02, 10.784, 14.214], [-7.143, 7.564, 14.382], [-2.211, 8.512, 14.551], [-1.614, 3.381, 14.548], [-0.028, 2.408, 15.84], [-5.794, 6.5, 15.873], [1.687, 7.96, 15.917], [-3.005, 4.468, 15.928], [-6.154, 9.052, 15.922], [-3.302, 6.99, 15.924], [-5.46, 3.936, 15.959], [-8.268, 6.064, 15.977], [-0.479, 4.906, 15.993], [-0.761, 7.46, 16.004], [-3.653, 9.554, 16.077], [2.089, 5.474, 16.101], [-1.035, 1.04, 17.629], [-4.843, 7.866, 17.637], [-6.783, 5.121, 17.641], [0.912, 3.783, 17.63], [-3.924, 3.059, 17.648], [-1.985, 5.818, 17.655], [-5.089, 10.57, 17.686], [0.63, 6.469, 17.702], [-2.21, 8.5, 17.711], [-4.393, 5.479, 17.703], [-1.517, 3.388, 17.714], [-7.247, 7.528, 17.72], [-3.662, 9.535, 19.278], [2.097, 5.463, 19.275], [-0.785, 7.495, 19.307], [-8.341, 5.973, 19.394], [-2.592, 1.885, 19.409], [-5.464, 3.937, 19.392], [-6.178, 9.036, 19.401], [-0.429, 4.947, 19.391], [-3.305, 6.988, 19.404], [-5.823, 6.493, 19.52], [-0.066, 2.406, 19.506], [-2.948, 4.43, 19.507], [-2.704, 10.893, 21.117], [3.059, 6.821, 21.122], [0.174, 8.861, 21.124], [-4.625, 8.179, 21.118], [1.131, 4.1, 21.119], [-1.748, 6.132, 21.122], [-7.269, 7.5, 21.115], [-1.502, 3.425, 21.113], [-4.383, 5.46, 21.107], [-5.105, 10.553, 21.119], [0.655, 6.474, 21.122], [-2.226, 8.518, 21.132], [-5.825, 6.477, 22.703], [-0.066, 2.406, 22.711], [-2.946, 4.442, 22.71], [-6.183, 9.021, 22.838], [-0.426, 4.954, 22.843], [-3.306, 6.99, 22.836], [-8.343, 5.967, 22.841], [-2.585, 1.9, 22.836], [-5.466, 3.936, 22.844], [-3.666, 9.531, 22.977], [2.093, 5.46, 22.968], [-0.786, 7.496, 22.97], [-4.864, 7.839, 24.563], [0.9, 3.766, 24.558], [-1.985, 5.806, 24.556], [-6.785, 5.125, 24.562], [-1.029, 1.045, 24.561], [-3.908, 3.078, 24.558], [-5.109, 10.554, 24.565], [0.658, 6.479, 24.567], [-2.224, 8.513, 24.573], [-7.264, 7.499, 24.561], [-1.504, 3.42, 24.557], [-4.386, 5.464, 24.547], [-3.664, 9.546, 26.161], [2.093, 5.459, 26.175], [-0.789, 7.483, 26.174], [-8.338, 5.982, 26.28], [-2.588, 1.892, 26.29], [-5.464, 3.933, 26.277], [-6.182, 9.026, 26.287], [-0.433, 4.938, 26.273], [-3.304, 6.991, 26.289], [-5.822, 6.481, 26.404], [-0.063, 2.408, 26.406], [-2.945, 4.44, 26.374]]}}, {"contact_face": "(110)", "contact_strains_percent": [-0.3, -4.6], "area_angstrom2": 52.8, "formula": "As26Ga24In26Ni41", "electron_barrier_eV": -0.72, "hole_barrier_eV": 0.97, "interface_energy_J_per_m2": 1.11, "k_mesh": [4, 4, 1], "largest_force_eV_per_angstrom": 0.111, "relaxation_settled": true, "thickest_mixed_layer_angstrom": 0.0, "contact_atoms": 65, "contact_atoms_over_3.6_angstrom_from_the_semiconductors": 41, "structure_from_the_learned_potential": {"lattice_angstrom": [[0.0, 6.108, 0.0], [-8.638, 0.0, 0.0], [2.09, -2.735, 41.903]], "species": ["Ni", "Ni", "Ni", "Ga", "Ga", "Ga", "Ni", "Ni", "Ni", "Ni", "Ni", "Ni", "Ga", "Ga", "Ga", "Ni", "Ni", "Ni", "As", "In", "As", "In", "In", "As", "As", "In", "As", "As", "In", "In", "In", "As", "In", "As", "In", "As", "In", "As", "In", "As", "In", "As", "In", "As", "In", "As", "In", "As", "In", "As", "In", "As", "In", "As", "As", "In", "In", "As", "In", "As", "In", "As", "As", "In", "As", "In", "In", "As", "In", "As", "Ni", "Ni", "Ga", "Ga", "Ga", "Ni", "Ni", "Ni", "Ni", "Ni", "Ni", "Ga", "Ga", "Ga", "Ni", "Ni", "Ni", "Ga", "Ga", "Ga", "Ni", "Ni", "Ni", "Ni", "Ni", "Ni", "Ga", "Ga", "Ga", "Ni", "Ni", "Ni", "Ni", "Ni", "Ni", "Ga", "Ga", "Ga", "Ni", "Ni", "Ni", "Ga", "Ga", "Ga", "Ni", "Ni", "Ni"], "cartesian_positions_angstrom": [[-5.538, 4.064, -16.311], [-8.419, 2.043, -16.265], [-2.616, 6.065, -16.264], [-1.183, 4.002, -16.1], [-6.908, 6.058, -16.067], [-4.045, 1.936, -16.054], [-6.224, 2.025, -15.047], [-3.398, 3.974, -14.937], [-4.73, 6.012, -14.924], [-7.671, 4.084, -14.916], [-0.416, 6.102, -14.882], [-1.949, 1.946, -14.814], [-5.591, 4.012, -13.803], [-8.37, 2.062, -13.772], [-2.565, 6.013, -13.759], [-1.239, 4.051, -13.715], [-6.765, 0.151, -13.55], [-4.256, 1.931, -13.483], [-2.354, 2.59, -12.46], [-8.426, 5.209, -12.138], [-6.248, 1.999, -12.14], [-4.678, 5.884, -11.952], [-2.132, 3.054, -9.779], [-4.298, 4.6, -9.709], [-8.596, 4.539, -9.634], [-6.43, 3.032, -9.616], [-2.172, 1.542, -7.623], [-6.465, 1.478, -7.538], [-4.299, 6.106, -7.519], [-0.02, 0.029, -7.504], [-2.16, 3.054, -5.399], [-4.319, 4.581, -5.399], [-6.478, 3.054, -5.399], [0.0, 4.581, -5.399], [0.0, 0.0, -3.239], [-2.16, 1.527, -3.239], [-4.319, 0.0, -3.239], [-6.478, 1.527, -3.239], [-6.478, 3.054, -1.08], [0.0, 4.581, -1.08], [-2.16, 3.054, -1.08], [-4.319, 4.581, -1.08], [-4.319, 0.0, 1.08], [-6.478, 1.527, 1.08], [0.0, 0.0, 1.08], [-2.16, 1.527, 1.08], [-2.16, 3.054, 3.239], [-4.319, 4.581, 3.239], [-6.478, 3.054, 3.239], [0.0, 4.581, 3.239], [0.0, 0.0, 5.399], [-2.16, 1.527, 5.399], [-4.319, 0.0, 5.399], [-6.478, 1.527, 5.399], [-4.312, 4.549, 7.531], [-6.496, 3.066, 7.525], [-2.149, 3.034, 7.561], [-0.013, 4.582, 7.582], [-4.314, 0.024, 9.601], [-6.486, 1.494, 9.681], [-0.017, 0.011, 9.709], [-2.167, 1.525, 9.788], [-4.321, 4.557, 11.716], [-6.481, 3.064, 11.758], [-8.614, 4.567, 11.88], [-2.149, 3.08, 11.921], [-4.472, 5.935, 13.885], [-6.137, 1.91, 14.226], [-0.016, 4.973, 14.486], [-2.123, 3.112, 14.706], [-3.991, 1.94, 15.39], [-6.687, 0.003, 15.493], [-2.436, 6.078, 15.688], [-8.338, 2.09, 15.7], [-5.429, 4.054, 15.699], [-3.224, 4.029, 16.687], [-0.329, 0.036, 16.768], [-6.117, 2.049, 16.787], [-1.816, 1.993, 16.792], [-7.533, 4.103, 16.844], [-4.614, 6.064, 16.861], [-1.079, 4.087, 17.875], [-3.969, 2.043, 17.922], [-6.82, 0.039, 17.96], [-8.25, 2.038, 18.164], [-2.463, 6.037, 18.162], [-5.34, 4.031, 18.189], [-1.652, 1.836, 19.332], [-7.402, 3.888, 19.354], [-4.514, 5.914, 19.361], [-0.197, 5.906, 19.326], [-5.968, 1.851, 19.344], [-3.07, 3.864, 19.315], [-0.809, 3.709, 20.521], [-6.565, 5.756, 20.527], [-3.688, 1.682, 20.524], [-7.983, 1.634, 20.754], [-5.089, 3.673, 20.753], [-2.211, 5.703, 20.748], [-1.515, 1.657, 21.888], [-7.27, 3.696, 21.89], [-4.393, 5.734, 21.89], [-0.074, 5.729, 21.889], [-5.837, 1.66, 21.883], [-2.949, 3.696, 21.877], [-0.806, 3.717, 23.02], [-6.58, 5.76, 23.028], [-3.688, 1.688, 23.016], [-7.985, 1.645, 23.264], [-5.096, 3.674, 23.244], [-2.217, 5.708, 23.249], [-1.394, 1.472, 24.44], [-7.131, 3.525, 24.447], [-4.277, 5.556, 24.406], [-8.594, 5.534, 24.458], [-5.706, 1.491, 24.42], [-2.815, 3.515, 24.421]]}, "structure_relaxed_in_r2scan": {"lattice_angstrom": [[0.0, 6.108, 0.0], [-8.638, 0.0, 0.0], [2.098, -2.728, 41.947]], "species": ["Ni", "Ni", "Ni", "Ga", "Ga", "Ga", "Ni", "Ni", "Ni", "Ni", "Ni", "Ni", "Ga", "Ga", "Ga", "Ni", "Ni", "Ni", "As", "In", "As", "In", "In", "As", "As", "In", "As", "As", "In", "In", "In", "As", "In", "As", "In", "As", "In", "As", "In", "As", "In", "As", "In", "As", "In", "As", "In", "As", "In", "As", "In", "As", "In", "As", "As", "In", "In", "As", "In", "As", "In", "As", "As", "In", "As", "In", "In", "As", "In", "As", "Ni", "Ni", "Ga", "Ga", "Ga", "Ni", "Ni", "Ni", "Ni", "Ni", "Ni", "Ga", "Ga", "Ga", "Ni", "Ni", "Ni", "Ga", "Ga", "Ga", "Ni", "Ni", "Ni", "Ni", "Ni", "Ni", "Ga", "Ga", "Ga", "Ni", "Ni", "Ni", "Ni", "Ni", "Ni", "Ga", "Ga", "Ga", "Ni", "Ni", "Ni", "Ga", "Ga", "Ga", "Ni", "Ni", "Ni"], "cartesian_positions_angstrom": [[-5.542, 4.065, -16.32], [-8.424, 2.042, -16.266], [-2.635, 6.063, -16.287], [-1.186, 3.997, -16.1], [-6.904, 6.04, -16.04], [-4.05, 1.928, -16.059], [-6.214, 2.016, -15.042], [-3.398, 3.974, -14.981], [-4.732, 6.038, -14.886], [-7.68, 4.069, -14.922], [-0.436, 6.078, -14.935], [-1.966, 1.939, -14.855], [-5.591, 4.024, -13.815], [-8.381, 2.048, -13.783], [-2.56, 5.982, -13.765], [-1.278, 4.006, -13.696], [-6.821, 0.163, -13.536], [-4.217, 2.003, -13.472], [-2.217, 2.408, -12.415], [-8.52, 5.249, -12.138], [-6.209, 2.001, -12.134], [-4.702, 5.893, -11.987], [-2.124, 3.066, -9.796], [-4.289, 4.617, -9.717], [-8.591, 4.546, -9.612], [-6.418, 3.042, -9.654], [-2.165, 1.556, -7.6], [-6.46, 1.502, -7.524], [-4.296, 6.114, -7.549], [-0.01, 0.036, -7.531], [-2.16, 3.054, -5.399], [-4.319, 4.581, -5.399], [-6.478, 3.054, -5.399], [0.0, 4.581, -5.399], [0.0, 0.0, -3.239], [-2.16, 1.527, -3.239], [-4.319, 0.0, -3.239], [-6.478, 1.527, -3.239], [-6.478, 3.054, -1.08], [0.0, 4.581, -1.08], [-2.16, 3.054, -1.08], [-4.319, 4.581, -1.08], [-4.319, 0.0, 1.08], [-6.478, 1.527, 1.08], [0.0, 0.0, 1.08], [-2.16, 1.527, 1.08], [-2.16, 3.054, 3.239], [-4.319, 4.581, 3.239], [-6.478, 3.054, 3.239], [0.0, 4.581, 3.239], [0.0, 0.0, 5.399], [-2.16, 1.527, 5.399], [-4.319, 0.0, 5.399], [-6.478, 1.527, 5.399], [-4.317, 4.554, 7.519], [-6.496, 3.06, 7.553], [-2.151, 3.04, 7.582], [-0.01, 4.585, 7.558], [-4.318, 0.018, 9.624], [-6.486, 1.509, 9.692], [-0.012, 0.008, 9.716], [-2.167, 1.522, 9.763], [-4.299, 4.546, 11.707], [-6.497, 3.112, 11.788], [-8.656, 4.591, 11.863], [-2.148, 3.024, 11.966], [-4.495, 5.93, 13.891], [-6.148, 1.896, 14.201], [-0.039, 4.979, 14.497], [-2.049, 3.045, 14.708], [-4.013, 1.964, 15.354], [-6.694, 0.0, 15.461], [-2.449, 6.105, 15.674], [-8.339, 2.08, 15.705], [-5.446, 4.059, 15.694], [-3.219, 4.014, 16.665], [-0.344, 0.034, 16.782], [-6.112, 2.039, 16.781], [-1.837, 1.989, 16.832], [-7.533, 4.093, 16.849], [-4.616, 6.078, 16.852], [-1.079, 4.084, 17.864], [-3.982, 2.049, 17.916], [-6.831, 0.043, 17.932], [-8.251, 2.043, 18.171], [-2.46, 6.018, 18.164], [-5.335, 4.039, 18.184], [-1.653, 1.828, 19.339], [-7.4, 3.891, 19.355], [-4.51, 5.913, 19.354], [-0.192, 5.908, 19.332], [-5.971, 1.852, 19.346], [-3.066, 3.855, 19.317], [-0.803, 3.705, 20.531], [-6.559, 5.753, 20.527], [-3.692, 1.68, 20.527], [-7.979, 1.628, 20.77], [-5.085, 3.672, 20.77], [-2.206, 5.694, 20.759], [-1.521, 1.661, 21.896], [-7.271, 3.702, 21.901], [-4.393, 5.741, 21.902], [-0.074, 5.732, 21.9], [-5.836, 1.663, 21.894], [-2.949, 3.696, 21.882], [-0.815, 3.725, 23.039], [-6.583, 5.771, 23.036], [-3.694, 1.696, 23.032], [-7.984, 1.656, 23.278], [-5.097, 3.68, 23.256], [-2.219, 5.714, 23.266], [-1.393, 1.474, 24.458], [-7.126, 3.532, 24.474], [-4.279, 5.559, 24.439], [-8.589, 5.54, 24.475], [-5.707, 1.498, 24.441], [-2.826, 3.519, 24.449]]}}, {"contact_face": "(110)", "contact_strains_percent": [5.8, 1.1], "area_angstrom2": 79.1, "formula": "As41Ga29In39Ni52", "electron_barrier_eV": -0.35, "hole_barrier_eV": 0.59, "interface_energy_J_per_m2": 0.91, "k_mesh": [4, 4, 1], "largest_force_eV_per_angstrom": 0.05, "relaxation_settled": true, "thickest_mixed_layer_angstrom": 0.8, "contact_atoms": 81, "contact_atoms_over_3.6_angstrom_from_the_semiconductors": 48, "structure_from_the_learned_potential": {"lattice_angstrom": [[4.319, 6.108, 0.0], [-8.638, 6.108, 0.0], [3.782, -0.024, 40.5]], "species": ["Ni", "Ni", "Ni", "Ni", "Ga", "Ga", "Ga", "Ga", "Ni", "Ni", "Ni", "Ni", "Ni", "Ni", "Ni", "Ni", "Ga", "Ga", "Ga", "Ga", "Ni", "Ni", "Ni", "Ni", "As", "As", "As", "In", "In", "As", "In", "As", "In", "In", "As", "In", "As", "As", "In", "As", "As", "In", "In", "In", "As", "In", "As", "In", "As", "In", "As", "In", "As", "In", "As", "In", "As", "In", "As", "In", "As", "In", "As", "In", "As", "In", "As", "In", "As", "In", "As", "In", "As", "In", "As", "In", "As", "In", "As", "As", "In", "In", "As", "In", "As", "In", "As", "In", "As", "In", "As", "As", "In", "In", "As", "As", "In", "In", "As", "As", "Ga", "In", "In", "As", "As", "Ni", "Ni", "Ni", "Ni", "Ni", "Ni", "Ni", "Ni", "Ga", "Ga", "Ga", "Ga", "Ni", "Ni", "Ni", "Ni", "Ni", "Ni", "Ga", "Ni", "Ni", "Ga", "Ga", "Ga", "Ni", "Ni", "Ni", "Ni", "Ga", "Ga", "Ga", "Ga", "Ni", "Ni", "Ni", "Ni", "Ni", "Ni", "Ni", "Ni", "Ga", "Ga", "Ga", "Ga", "Ni", "Ni", "Ni", "Ni", "Ga", "Ga", "Ga", "Ga", "Ni", "Ni", "Ni", "Ni"], "cartesian_positions_angstrom": [[-0.654, 6.035, -16.366], [-4.99, 9.065, -16.301], [-7.138, 6.01, -16.283], [-2.823, 2.948, -16.273], [1.61, 4.418, -16.042], [-4.876, 4.411, -15.977], [-0.547, 1.361, -15.998], [-2.709, 7.453, -15.963], [-4.956, 6.742, -14.999], [1.606, 6.744, -15.032], [-0.576, 3.661, -14.973], [-2.696, 5.163, -14.899], [-4.87, 11.326, -14.836], [-2.764, 9.767, -14.792], [-7.078, 8.233, -14.83], [-0.626, 8.275, -14.757], [-0.51, 5.958, -14.036], [-4.956, 9.03, -13.917], [-7.017, 5.958, -13.876], [-2.804, 2.874, -13.853], [1.573, 4.546, -13.669], [-4.906, 4.664, -13.573], [-3.102, 7.484, -13.561], [-0.662, 1.487, -13.568], [-1.628, 8.955, -12.697], [-2.758, 5.373, -12.6], [0.996, 2.679, -12.597], [3.611, 5.411, -12.201], [-5.103, 6.718, -11.718], [-2.164, 1.737, -11.732], [0.468, 5.768, -11.582], [-4.342, 10.595, -9.835], [-6.341, 8.796, -9.841], [-1.999, 9.324, -9.824], [-4.27, 4.839, -9.729], [-2.126, 3.28, -9.596], [0.211, 4.438, -9.418], [-2.146, 7.704, -7.674], [4.269, 6.062, -7.602], [-2.148, 1.561, -7.575], [-6.5, 7.548, -7.53], [-4.292, 6.14, -7.486], [0.016, 6.194, -7.462], [-2.16, 9.162, -5.399], [-4.319, 4.581, -5.399], [-6.478, 9.162, -5.399], [-4.319, 10.689, -5.399], [-2.16, 3.054, -5.399], [0.0, 4.581, -5.399], [-4.319, 6.108, -3.239], [-2.16, 7.635, -3.239], [-8.638, 6.108, -3.239], [-6.478, 7.635, -3.239], [0.0, 6.108, -3.239], [-2.16, 1.527, -3.239], [-2.16, 9.162, -1.08], [-4.319, 4.581, -1.08], [-6.478, 9.162, -1.08], [-4.319, 10.689, -1.08], [-2.16, 3.054, -1.08], [0.0, 4.581, -1.08], [-4.319, 6.108, 1.08], [-2.16, 7.635, 1.08], [-8.638, 6.108, 1.08], [-6.478, 7.635, 1.08], [0.0, 6.108, 1.08], [-2.16, 1.527, 1.08], [-2.16, 9.162, 3.239], [-4.319, 4.581, 3.239], [-6.478, 9.162, 3.239], [-4.319, 10.689, 3.239], [-2.16, 3.054, 3.239], [0.0, 4.581, 3.239], [-4.319, 6.108, 5.399], [-2.16, 7.635, 5.399], [-8.638, 6.108, 5.399], [-6.478, 7.635, 5.399], [0.0, 6.108, 5.399], [-2.16, 1.527, 5.399], [-4.353, 4.536, 7.51], [-2.138, 3.106, 7.507], [-2.201, 9.141, 7.553], [0.033, 4.608, 7.583], [-6.477, 9.151, 7.575], [-4.331, 10.698, 7.592], [-4.39, 6.03, 9.656], [-2.216, 7.518, 9.663], [0.066, 6.194, 9.7], [-2.113, 1.628, 9.695], [4.287, 6.136, 9.74], [-6.493, 7.619, 9.781], [-4.406, 4.352, 11.698], [-2.306, 8.992, 11.812], [-1.996, 3.166, 11.838], [-4.34, 10.701, 11.892], [0.127, 4.8, 11.95], [-6.5, 9.15, 11.948], [-5.148, 5.678, 13.81], [-1.6, 1.639, 13.973], [-3.371, 7.819, 13.984], [1.088, 5.765, 14.055], [-4.375, 11.331, 14.478], [-2.188, 5.239, 14.681], [-6.635, 8.392, 14.694], [-0.157, 8.29, 14.917], [-4.524, 8.926, 15.71], [-0.026, 1.541, 15.733], [-6.591, 6.176, 15.776], [-2.343, 2.865, 15.813], [2.002, 4.388, 15.85], [-0.17, 6.113, 15.981], [-4.456, 4.354, 15.996], [-2.195, 7.658, 15.989], [-2.415, 9.958, 16.7], [-0.198, 3.764, 16.791], [2.088, 6.72, 16.86], [-4.399, 6.703, 16.869], [-4.414, 11.304, 17.112], [-6.491, 8.236, 17.19], [-2.223, 5.129, 17.297], [0.028, 8.21, 17.313], [-4.068, 8.801, 18.181], [-6.271, 5.754, 18.218], [0.205, 1.199, 18.202], [-1.924, 2.69, 18.266], [0.246, 5.719, 18.312], [2.362, 4.233, 18.276], [-1.929, 7.28, 18.327], [-4.155, 4.238, 18.377], [-3.885, 6.381, 19.374], [0.427, 3.306, 19.349], [-1.766, 9.423, 19.367], [2.612, 6.369, 19.344], [-1.642, 4.771, 19.668], [-5.952, 7.839, 19.59], [0.536, 7.824, 19.682], [-3.815, 10.893, 19.574], [-3.835, 4.038, 20.778], [0.495, 0.988, 20.655], [-1.679, 7.095, 20.734], [2.642, 4.04, 20.702], [-1.666, 2.51, 20.723], [-6.0, 5.568, 20.686], [0.487, 5.559, 20.727], [-3.841, 8.628, 20.677], [-3.874, 6.354, 21.784], [0.458, 3.289, 21.78], [-1.717, 9.418, 21.778], [2.614, 6.358, 21.754], [-1.62, 4.747, 22.083], [-5.925, 7.825, 22.028], [0.55, 7.818, 22.093], [-3.795, 10.873, 22.023], [-3.545, 3.829, 23.217], [-7.86, 6.902, 23.079], [-1.402, 6.893, 23.13], [-5.728, 9.949, 23.134], [-1.404, 2.322, 23.194], [-5.715, 5.378, 23.162], [0.751, 5.368, 23.159], [-3.566, 8.424, 23.154]]}, "structure_relaxed_in_r2scan": {"lattice_angstrom": [[4.319, 6.108, 0.0], [-8.638, 6.108, 0.0], [3.798, -0.028, 40.493]], "species": ["Ni", "Ni", "Ni", "Ni", "Ga", "Ga", "Ga", "Ga", "Ni", "Ni", "Ni", "Ni", "Ni", "Ni", "Ni", "Ni", "Ga", "Ga", "Ga", "Ga", "Ni", "Ni", "Ni", "Ni", "As", "As", "As", "In", "In", "As", "In", "As", "In", "In", "As", "In", "As", "As", "In", "As", "As", "In", "In", "In", "As", "In", "As", "In", "As", "In", "As", "In", "As", "In", "As", "In", "As", "In", "As", "In", "As", "In", "As", "In", "As", "In", "As", "In", "As", "In", "As", "In", "As", "In", "As", "In", "As", "In", "As", "As", "In", "In", "As", "In", "As", "In", "As", "In", "As", "In", "As", "As", "In", "In", "As", "As", "In", "In", "As", "As", "Ga", "In", "In", "As", "As", "Ni", "Ni", "Ni", "Ni", "Ni", "Ni", "Ni", "Ni", "Ga", "Ga", "Ga", "Ga", "Ni", "Ni", "Ni", "Ni", "Ni", "Ni", "Ga", "Ni", "Ni", "Ga", "Ga", "Ga", "Ni", "Ni", "Ni", "Ni", "Ga", "Ga", "Ga", "Ga", "Ni", "Ni", "Ni", "Ni", "Ni", "Ni", "Ni", "Ni", "Ga", "Ga", "Ga", "Ga", "Ni", "Ni", "Ni", "Ni", "Ga", "Ga", "Ga", "Ga", "Ni", "Ni", "Ni", "Ni"], "cartesian_positions_angstrom": [[-0.654, 6.036, -16.38], [-5.01, 9.068, -16.317], [-7.154, 6.008, -16.289], [-2.827, 2.953, -16.28], [1.599, 4.422, -16.024], [-4.874, 4.412, -15.967], [-0.559, 1.362, -15.991], [-2.71, 7.448, -15.961], [-4.983, 6.758, -15.028], [1.6, 6.756, -15.049], [-0.584, 3.659, -14.981], [-2.696, 5.168, -14.918], [-4.867, 11.326, -14.834], [-2.787, 9.768, -14.816], [-7.098, 8.236, -14.808], [-0.618, 8.286, -14.763], [-0.502, 5.953, -14.05], [-4.972, 9.031, -13.923], [-7.006, 5.946, -13.873], [-2.8, 2.897, -13.844], [1.558, 4.564, -13.66], [-4.914, 4.685, -13.571], [-3.135, 7.503, -13.573], [-0.68, 1.48, -13.58], [-1.627, 8.945, -12.715], [-2.653, 5.389, -12.607], [0.93, 2.714, -12.603], [3.56, 5.429, -12.198], [-5.022, 6.701, -11.72], [-2.213, 1.729, -11.718], [0.37, 5.763, -11.56], [-4.339, 10.597, -9.841], [-6.311, 8.763, -9.885], [-1.985, 9.325, -9.877], [-4.251, 4.838, -9.719], [-2.106, 3.279, -9.601], [0.243, 4.404, -9.385], [-2.143, 7.722, -7.672], [4.276, 6.061, -7.621], [-2.148, 1.567, -7.563], [-6.5, 7.565, -7.52], [-4.294, 6.147, -7.489], [0.01, 6.191, -7.479], [-2.16, 9.162, -5.399], [-4.319, 4.581, -5.399], [-6.478, 9.162, -5.399], [-4.319, 10.689, -5.399], [-2.16, 3.054, -5.399], [0.0, 4.581, -5.399], [-4.319, 6.108, -3.239], [-2.16, 7.635, -3.239], [-8.638, 6.108, -3.239], [-6.478, 7.635, -3.239], [0.0, 6.108, -3.239], [-2.16, 1.527, -3.239], [-2.16, 9.162, -1.08], [-4.319, 4.581, -1.08], [-6.478, 9.162, -1.08], [-4.319, 10.689, -1.08], [-2.16, 3.054, -1.08], [0.0, 4.581, -1.08], [-4.319, 6.108, 1.08], [-2.16, 7.635, 1.08], [-8.638, 6.108, 1.08], [-6.478, 7.635, 1.08], [0.0, 6.108, 1.08], [-2.16, 1.527, 1.08], [-2.16, 9.162, 3.239], [-4.319, 4.581, 3.239], [-6.478, 9.162, 3.239], [-4.319, 10.689, 3.239], [-2.16, 3.054, 3.239], [0.0, 4.581, 3.239], [-4.319, 6.108, 5.399], [-2.16, 7.635, 5.399], [-8.638, 6.108, 5.399], [-6.478, 7.635, 5.399], [0.0, 6.108, 5.399], [-2.16, 1.527, 5.399], [-4.355, 4.534, 7.499], [-2.137, 3.1, 7.519], [-2.202, 9.131, 7.568], [0.032, 4.615, 7.577], [-6.478, 9.147, 7.586], [-4.331, 10.699, 7.581], [-4.396, 6.012, 9.66], [-2.221, 7.505, 9.658], [0.074, 6.188, 9.716], [-2.115, 1.643, 9.702], [4.286, 6.14, 9.733], [-6.488, 7.62, 9.77], [-4.433, 4.331, 11.687], [-2.338, 8.987, 11.807], [-2.007, 3.176, 11.875], [-4.349, 10.709, 11.873], [0.14, 4.799, 11.954], [-6.493, 9.125, 11.973], [-5.124, 5.664, 13.823], [-1.575, 1.642, 13.976], [-3.356, 7.804, 13.986], [1.091, 5.793, 14.057], [-4.348, 11.326, 14.478], [-2.194, 5.248, 14.707], [-6.638, 8.377, 14.696], [-0.184, 8.304, 14.864], [-4.526, 8.922, 15.711], [-0.013, 1.53, 15.759], [-6.582, 6.176, 15.788], [-2.344, 2.862, 15.817], [2.026, 4.377, 15.837], [-0.153, 6.115, 15.989], [-4.446, 4.347, 16.016], [-2.186, 7.665, 16.025], [-2.398, 9.954, 16.728], [-0.194, 3.766, 16.78], [2.085, 6.722, 16.879], [-4.389, 6.7, 16.88], [-4.408, 11.295, 17.129], [-6.491, 8.24, 17.218], [-2.217, 5.129, 17.316], [0.015, 8.228, 17.312], [-4.077, 8.797, 18.204], [-6.273, 5.763, 18.237], [0.206, 1.194, 18.203], [-1.923, 2.687, 18.281], [0.238, 5.723, 18.326], [2.357, 4.241, 18.271], [-1.927, 7.274, 18.332], [-4.155, 4.247, 18.375], [-3.887, 6.383, 19.384], [0.429, 3.301, 19.342], [-1.762, 9.416, 19.358], [2.622, 6.364, 19.348], [-1.63, 4.76, 19.671], [-5.949, 7.838, 19.601], [0.537, 7.823, 19.67], [-3.804, 10.883, 19.584], [-3.837, 4.04, 20.769], [0.492, 0.988, 20.661], [-1.693, 7.098, 20.731], [2.638, 4.044, 20.703], [-1.666, 2.508, 20.726], [-6.005, 5.573, 20.702], [0.486, 5.563, 20.733], [-3.846, 8.635, 20.698], [-3.884, 6.353, 21.784], [0.45, 3.297, 21.772], [-1.725, 9.426, 21.765], [2.602, 6.363, 21.753], [-1.632, 4.747, 22.081], [-5.928, 7.827, 22.033], [0.538, 7.829, 22.081], [-3.801, 10.881, 22.039], [-3.54, 3.823, 23.214], [-7.858, 6.911, 23.08], [-1.395, 6.885, 23.114], [-5.726, 9.949, 23.135], [-1.401, 2.327, 23.183], [-5.719, 5.376, 23.171], [0.754, 5.366, 23.151], [-3.552, 8.41, 23.165]]}}], "notes_on_the_results": {"notes": ["at electron barriers under 0.11 eV the Fermi level is inside r²SCAN's own conduction band, whose electrons may hold the barrier up", "the search could add or remove atoms at the chemical potentials given, as if from a reservoir, and the interface energy includes what that gained; had the two crystals been their only source, with pure elements left over, the same cells would give 1.19 J/m², or less if those elements reacted in turn"]}, "run_times": ["structure search with the learned potential PET-MAD, 4 runs (117 to 192 atoms): 821 to 1,204 s each on 16 vCPUs (AMD EPYC).", "r²SCAN relaxation in our DFT code, 3 runs (117 to 167 atoms): 127 to 436 s each on 16 vCPUs (AMD EPYC, Intel Xeon).", "r²SCAN single point in our DFT code (167 atoms): 601 s on 60 vCPUs (AMD EPYC).", "r²SCAN relaxation in our DFT code (192 atoms): 261 s on 60 vCPUs (AMD EPYC).", "r²SCAN single point in our DFT code, 2 runs (161 to 192 atoms): 323 to 522 s each on 60 vCPUs (AMD EPYC).", "r²SCAN single point in our DFT code (117 atoms): 389 s on 16 vCPUs (AMD EPYC)."]}